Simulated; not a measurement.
{"formula": "NaLiCeS3", "space_group": "P2_1/m", "property": "spin–orbit splittings at the band edges", "method": {"name": "r²SCAN with spin–orbit coupling", "program": "dft", "known_error": "In our tests on 11 semiconductors with no atom heavier than tellurium, r²SCAN's split-off energies were typically 5% under the measured ones (in Carrier and Wei, arXiv:cond-mat/0403409), while its gaps are usually too narrow, and its spin splittings have had only one test against measurement (Sakano et al., arXiv:1205.3005)."}, "notes": ["The bands, and so the gap, were made self-consistent with spin–orbit coupling, with no atom moved.", "The crystal has an inversion, which with time reversal keeps every level twofold, so no band's spins are split.", "Coordinates of k are in the reciprocal axes of the conventional cell.", "The remaining notes are on the crystal's structure and ground state.", "r²SCAN leaves the 4f electron of trivalent Ce at the Fermi level, which can make an insulator a metal. A partly filled 4f shell has several states in r²SCAN, and a calculation can end in one that is up to 0.1 eV per atom above the lowest.", "The gap in r²SCAN is typically 20 to 30% too narrow, by our tests."], "caution": "The crystal's structure or ground state is in some doubt; see the notes after the results.", "values": {"r²SCAN_gap_without_the_coupling_eV": 1.2, "r²SCAN_gap_with_the_coupling_eV": 1.1, "valence_top_at": "Γ", "conduction_bottom_at": "near k = (0.5, 0.42, −0.5)", "valence_spin_splitting_meV": 0, "valence_spin_splitting_coefficient_α_eV_Å": 0, "conduction_spin_splitting_meV": 0, "conduction_spin_splitting_coefficient_α_eV_Å": 0}, "structure": {"cell": {"a": 6.876, "b": 4.073, "c": 9.435, "beta": 91.73}, "sites": [["Na", "2e", 0.0872, 0.25, 0.1776], ["Li", "2e", 0.7928, 0.25, 0.4806], ["Ce", "2e", 0.4052, 0.25, 0.8109], ["S", "2e", 0.0842, 0.25, 0.6594], ["S", "2e", 0.4431, 0.25, 0.3345], ["S", "2e", 0.7246, 0.25, 0.0088]], "relaxed_in": "r²SCAN", "starting_structure": "a calculated one from the Alexandria database"}, "ground_state": {"method": "r²SCAN", "program": "dft", "energy_above_hull_meV_per_atom": 37, "magnetic_order": "none"}, "notes_on_the_results": {"notes": ["Without the coupling, neither edge is a threefold level that lies clear of the other bands, so no split-off energy is given.", "The remaining notes are on the crystal's structure and ground state.", "The crystal's relaxation moved far from the starting structure.", "Its Ce comes out tetravalent, with no moment, which is doubtful in a compound without N, O, F or Cl: in our tests Ce was trivalent in all 30 such compounds that had a gap and a measured structure, though most of their formulas ask for that. So the real crystal, if it exists, may have moments on Ce, and then a narrower gap or none, whatever the method's usual error."]}, "run_times": {"this_property": ["r²SCAN+SOC single point with band energies (12 atoms, 36 k-points, with a search for the band edges over many further k-points): 8 s on 16 vCPUs (AMD EPYC)."]}}